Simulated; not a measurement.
{"formula": "Ba6Pd2Au", "space_group": "C2/m", "property": "plasma frequency and Fermi velocity", "method": {"name": "r²SCAN+rVV10", "program": "The DFT code and BoltzTraP2 26.3.1", "known_error": "In our tests on 28 metals, its plasma frequencies missed the measured ones by 13% in the median and were mostly too high, most of all in the magnets Fe and FeSn, at 1.7 and 2.6 times the measured."}, "notes": ["BoltzTraP2 interpolated the bands from 1132 irreducible k-points. The sums over the Fermi surface are at 300 K, without spin–orbit coupling. The plasma frequency is Drude's, unscreened. All electrons are taken to have one mean free path λ, which isn't calculated. Correlations that make electrons heavier are left out.", "These are the figures of the magnetic order that is given, and can change much with that order."], "caution": "The crystal's structure or ground state is in some doubt; see the notes after the results.", "values": {"plasma_frequency_eV": 2.36, "rms_fermi_velocity_1e5_m_per_s": 3.65, "resistivity_times_mean_free_path_1e-16_ohm_m2": 33.9, "lowest_plasma_frequency_eV": 2.3, "highest_plasma_frequency_eV": 2.41, "resistivity_times_mean_free_path_along_best_axis_1e-16_ohm_m2": 33.2, "resistivity_times_mean_free_path_along_worst_axis_1e-16_ohm_m2": 35.2, "spin_polarisation_of_current_percent": 23}, "structure": {"cell": {"a": 19.842, "b": 4.619, "c": 9.064, "beta": 101.12}, "sites": [["Ba", "4i", 0.1662, 0, 0.0972], ["Ba", "4i", 0.1706, 0, 0.5748], ["Ba", "4i", 0.4944, 0, 0.7482], ["Pd", "4i", 0.3334, 0, 0.6657], ["Au", "2a", 0, 0, 0]], "relaxed_in": "r²SCAN+rVV10", "starting_structure": "a calculated one from the Alexandria database"}, "ground_state": {"method": "r²SCAN+rVV10", "program": "dft", "energy_above_hull_meV_per_atom": 8, "magnetic_order": "ferromagnetic", "kind_of_order_is_decided_in_this_method": false}, "notes_on_the_results": {"notes": ["The plasma frequency is 2.41 eV at 15° from the normal to the ab plane, 2.38 along b and 2.30 at 15° from a, with a root mean square of 2.36.", "The resistivity times λ is 33.2 × 10⁻¹⁶ Ω m² along b, 33.3 at 31° from the normal to the ab plane and 35.2 at 9° from [10−1], with a harmonic mean of 33.9.", "The mean plasma frequency is 1.85 eV for the majority spin and 1.47 eV for the minority spin, which add in squares. In these sums the two spins have 0.45 and 0.28 states per eV and atom, with root-mean-square velocities of 3.64 and 3.65 × 10⁵ m/s. With one relaxation time, the current's spin polarisation is 23%, in favour of the majority spin.", "The remaining notes are on the crystal's structure and ground state.", "The magnetic order is undecided, since no order with opposed spins was tried. DFT often gives a metal weak moments that the real one lacks, so this one's may not be real."]}, "run_times": {"this_property": ["r²SCAN+rVV10 single point with band energies, 8 runs (9 atoms, 240 k-points, spin-polarised): from 53 s (bands at 58 k-points) to 1.7 min (bands at 566 k-points) on 16 vCPUs (AMD EPYC), summing to 10 min.", "BoltzTraP2, band interpolation and Boltzmann transport, 4 runs (9 atoms): from 4 s (11 bands, 58 irreducible k-points) to 11 s (13 bands, 1,132 irreducible k-points) on 4 vCPUs (AMD EPYC), summing to 25 s.", "Together these used 2.7 vCPU-hours."]}}